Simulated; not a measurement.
{"formula": "Fe4Ga", "space_group": "I4/m", "property": "surface energy and work function", "of": {"face": "(1 1 0)", "termination": "half a plane of Ga, with Fe at 0.79 Å beneath it as cut"}, "method": {"name": "r²SCAN on a slab", "program": "dft", "known_error": "In our r²SCAN tests on four faces of Fe and Ni, work functions were 0.25 to 1.0 eV too low, and Fe's mean surface energy matched measurement; other magnets' are untested."}, "notes": ["The slab was started in the crystal's magnetic order, and no other was tried at the face.", "The surface stress is rough: in our test on one face of a metal, it went from 0.8 to 1.9 N/m with the mesh and the thickness.", "The moments are sizes, for each element's outermost atoms, however deep those lie. Each is within a sphere whose radius is about 0.4 of its atom's shortest bond, so a change in that bond at the face changes the value by that alone.", "The cut leaves half of one plane on each side, and a face that ends in a whole plane can have very different values.", "The cut breaks 38.8 Fe–Ga (2.50 to 2.63 Å) and 25.9 Fe–Fe (2.48 to 2.64 Å) bonds per nm², for the two new faces together.", "The slab is bare and stoichiometric. A learned potential (PET-OMat) chose its cut and starting positions, from which r²SCAN relaxed it. A reconstruction may have been missed, and no other thickness was tried.", "The remaining notes are on the crystal's structure and ground state.", "r²SCAN puts the magnetic metals Cr, Fe and Co too low in energy beside many of their compounds, so one that has been made can seem unstable, most of all where that element is among its competing phases.", "r²SCAN can give a metal moments that are too large, or that the real one lacks, and can choose the wrong order."], "caution": "The crystal's structure or ground state is in some doubt; see the notes after the results.", "structure": {"cell": {"a": 5.58, "c": 3.917}, "sites": [["Fe", "8h", 0.2018, 0.4008, 0], ["Ga", "2a", 0, 0, 0]], "relaxed_in": "r²SCAN", "starting_structure": "a calculated one from the Alexandria database", "slab": {"atoms": 30, "thickness_A": 11.8, "surface_cell": {"a": 4.4, "b": 7.08, "gamma": 82.5}}}, "values": {"surface_energy_J_per_m2": 2.12, "work_function_eV": 4.54, "tensile_surface_stress_averaged_over_directions_N_per_m": 6.4, "outer_atoms_move_out_from_slab_middle_A": {"Ga": 0.04}, "moment_within_spheres_of_topmost_atoms_μB": {"Fe": 3.03}, "their_moment_within_spheres_in_the_crystal_μB": {"Fe": 2.74}}, "ground_state": {"method": "r²SCAN", "program": "dft", "energy_above_hull_meV_per_atom": 69, "magnetic_order": "ferromagnetic"}, "notes_on_the_results": {"notes": ["Another cut of this face gives 2.16 J/m², as the mean of its two sides.", "The remaining notes are on the crystal's structure and ground state.", "Learned potentials relaxed some other structures of this formula and put them higher, and DFT didn't calculate them, so one may still be lower."]}, "run_times": {"this_property": ["The learned potential PET-OMat, first guess at the structure, which DFT may not use (5 atoms): 13 s on 4 vCPUs (AMD EPYC).", "The learned potential PET-OMat, screening and relaxations of candidate slabs, 3 runs (at most 96 atoms): from 37 s (1 face) to 2.9 min (15 faces) on 16 vCPUs (AMD EPYC), summing to 4.3 min.", "r²SCAN relaxation in a fixed cell, 5 runs (spin-polarised, cell with vacuum): from 85 s (15 atoms, 100 k-points, 10 steps) to 4.2 min (40 atoms, 42 k-points, 6 steps) on 16 vCPUs (AMD EPYC), summing to 13 min.", "r²SCAN single point, 10 runs (spin-polarised): from 28 s (5 atoms, 3,549 k-points) to 3.9 min (40 atoms, 80 k-points, cell with vacuum) on 16 vCPUs (AMD EPYC), summing to 15 min.", "Together these used 8.8 vCPU-hours.", "These runs were for 5 cuts of its faces together."]}}